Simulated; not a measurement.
{"formula": "CdSe", "space_group": "P6_3mc", "property": "surface energy and band edges", "of": {"face": "(1 1 -2 0)", "termination": "CdSe, with CdSe at 2.16 Å beneath it as cut"}, "method": {"name": "r²SCAN+rVV10 on a slab, with HSE06 for the band edges that are marked so", "program": "dft", "known_error": "In our tests on ten faces, ionisation energies were on average 0.4 eV off in HSE06 and 0.8 in r²SCAN, and up to 1.1 and 1.7 too low (MgO), and seven faces' affinities 0.3 and 0.4 eV off on average, and up to 0.9 and 1.2; the surface energy is untested."}, "notes": ["The cut breaks 7.6 Cd–Se (2.64 Å) bonds per nm², for the two new faces together.", "The slab is bare and stoichiometric. A learned potential (PET-OMat) chose its cut and starting positions, from which r²SCAN+rVV10 relaxed it, with its middle held. A reconstruction may have been missed."], "caution": "The crystal's structure or ground state is in some doubt; see the notes after the results.", "values": {"surface_energy_J_per_m2": 0.43, "ionisation_energy_eV": 5.95, "electron_affinity_eV": 4.86, "ionisation_energy_hse06_eV": 6.23, "electron_affinity_hse06_eV": 4.65, "gap_at_face_eV": 1.09, "tensile_surface_stress_averaged_over_directions_N_per_m": 0.3, "outer_atoms_move_out_from_slab_middle_A": {"Cd": -0.53, "Se": 0.18}}, "measured": ["The measured ionisation energy is 6.6 eV, from the photoemission threshold (quoted by Magnusson and Flodstrom, Physical Review B, 1987).", "A measured value depends on the face, and on how clean and flat the surface was.", "Measured on CdSe (hexagonal, P63mc): electron affinity 4.95 eV.", "Measured on CdSe (P63mc): electron affinity 4.95 eV (approximate value).", "Measured on CdSe (wurtzite, P63mc): ionisation energy 6.62 eV (photothreshold).", "Measured on CdSe (P63mc): ionisation energy 6.62 eV (photoemission).", "Measured on CdSe (P63mc): ionisation energy 6.65 eV."], "structure": {"cell": {"a": 4.317, "c": 7.041}, "sites": [["Cd", "2b", "1/3", "2/3", 0], ["Se", "2b", "1/3", "2/3", 0.3759]], "relaxed_in": "r²SCAN+rVV10", "starting_structure": "a measured one from the Crystallography Open Database", "slab": {"atoms": 40, "thickness_A": 21.6, "surface_cell": {"a": 7.04, "b": 7.48, "gamma": 90.0}}}, "ground_state": {"method": "r²SCAN+rVV10", "program": "dft", "energy_above_hull_meV_per_atom": 0, "magnetic_order": "none"}, "notes_on_the_results": {"notes": ["The remaining notes are on the crystal's structure and ground state.", "At its size, the gap in r²SCAN+rVV10 is typically 20 to 40% too narrow, by our tests, and can be under half the real one."]}, "run_times": {"this_property": ["The learned potential PET-OMat, first guess at the structure, which DFT may not use (4 atoms): 8 s on 4 vCPUs (AMD EPYC).", "The learned potential PET-OMat, screening and relaxations of candidate slabs, 3 runs (at most 128 atoms): from 22 s (1 face) to 95 s (12 faces) on 16 vCPUs (Intel Xeon), summing to 2.5 min.", "r²SCAN+rVV10 relaxation in a fixed cell, 6 runs (cell with vacuum): from 69 s (16 atoms, 12 k-points, 4 steps) to 8.2 min (48 atoms, 6 k-points, 4 steps) on 16 vCPUs (AMD EPYC), summing to 21 min.", "r²SCAN+rVV10 single point, 9 runs: from 7 s (4 atoms, 108 k-points) to 2.3 min (32 atoms, 4 k-points, cell with vacuum) on 4 vCPUs (AMD EPYC), summing to 8.9 min.", "r²SCAN+rVV10 single point, 3 runs (cell with vacuum): from 84 s (32 atoms, 6 k-points) to 3.2 min (48 atoms, 6 k-points) on 16 vCPUs (AMD EPYC), summing to 6.1 min.", "r²SCAN+rVV10 single point with band energies, 3 runs (cell with vacuum): from 56 s (24 atoms, 15 k-points, bands at 26 k-points) to 11 min (48 atoms, 6 k-points, bands at 14 k-points) on 16 vCPUs (AMD EPYC), summing to 14 min.", "r²SCAN+rVV10 single point with band energies, 2 runs (4 atoms, bands at 1 k-point): 4 s (75 k-points) and 6 s (196 k-points) on 4 vCPUs (AMD EPYC).", "HSE06 single point, 3 runs: from 15 s (4 atoms, 196 k-points) to 9.6 min (28 atoms, 4 k-points, cell with vacuum) on 16 vCPUs, summing to 12 min.", "HSE06 single point, unfinished (32 atoms, 4 k-points, cell with vacuum): 5.0 h on 16 vCPUs (AMD EPYC).", "Together these used 95 vCPU-hours.", "These runs were for 3 cuts of its faces together."]}}